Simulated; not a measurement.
{"material": "amorphous SiO₂/largely crystalline HfO₂ with an oxide layer of 50% Al and 50% Ta, at 10.9×10¹⁴ cations/cm²", "family": "thinner and thicker dipole layers between amorphous silica and largely crystalline hafnia", "design": {"dopant": "Ta", "codopant": "Al", "share": 50, "cations": 12}, "added_cations_1e14_per_cm2": {"Al": 5.44, "Ta": 5.44}, "method": "Learned potentials made this structure. NEP89 quenched the two films, and PET-MAD relaxed them, and then, with every mass set to 25 u, melted the middle of the stack at 5000 K, held it at 3200 K for 4.5 ps, cooled it to 1400 K in 9 ps and then to 100 K, and relaxed it. r²SCAN at 500 eV (PAW, Γ point, dipole correction) then relaxed it for up to 12 steps, towards 0.12 eV/Å. Atoms tagged 0 stayed where the potentials put them, and those tagged 2 moved as one body. The undoped stacks' and crystalline oxides' values were calculated beforehand in the DFT code, with the same PAW files. A threshold shift is the vacuum step of a blank, which is the same stack with a layer of HfO₂, less this stack's. The blank's layer has as many cations as this one. What HSE06 adds to the blank is taken from a blank with eight. No cell was tested for whether bonds still join the silica to the hafnia.", "check_against_measurements": "At this dose the method failed its check. With La, Al and Y, mean shifts from the blank were 0.37 V off, where predicting no shift gives 0.29, though the three came out in the measured order. From the stack with no layer, which wasn't the check's zero, they were 0.20 V off. The measured values were interpolated or scaled from other doses, and the other elements and quantities are unchecked at this one. Measured with Al alone, in other stacks: +40 mV for each 10¹⁴/cm² (Suarez-Segovia et al., IEEE Electron Device Letters), and +0.12 V for 0.56 nm of its oxide (Zheng et al., IEEE Transactions on Electron Devices, 2022). Measured with Ta alone, in other stacks: about +0.1 V from a cap of unknown dose (Sato et al., VLSI Symposium 2008).", "limits": "There is no silicon channel, gate metal or fixed charge, and the layer was put at the interface by hand. The potentials have no explicit long-range electrostatics. PET-MAD's energies favour large dipoles more than r²SCAN's do, so it probably exaggerates differences between layers. The slab's free faces can set its gap. The melt's height is fixed by an assumed volume for each oxide, which the added thickness mostly repeats.", "note": "This is one small glass. Its step scatters from glass to glass by 0.6 to 1.2 V, depending on the layer, so only the mean of many is a prediction. A state's shares are as the DFT code divides it among the atoms, and another division would give other shares.", "zero_of_the_shifts": "The blank only adds HfO₂ to HfO₂, which should shift nothing, yet its vacuum step lies 0.41 ± 0.05 V from that of the stack with no layer, for an unknown cause. So the zero of these shifts is unsure by about that much, and those from the blank were mostly more negative than the measured ones.", "threshold_shift_of_all_cells_V": {"mean": 0.024, "standard_error": 0.073, "cells": 128, "mean_from_the_stack_with_no_layer": 0.434}, "r2SCAN": {"vacuum_step_hafnia_less_silica_eV": -1.823, "slab_gap_eV": 4.161, "highest_filled_state_shares": {"O": 0.95, "Si": 0.02, "Hf": 0.01, "Ta": 0.01, "Al": 0.01}, "lowest_empty_state_shares": {"O": 0.35, "Si": 0.01, "Hf": 0.07, "Ta": 0.57, "Al": 0.0}, "threshold_shift_V": -0.159, "largest_force_left_eV_per_angstrom": 0.332, "dopants": {"Al": {"effective_coordination_number": 4.17, "oxygen_bond_angstrom": 1.781, "share_of_its_oxygens_on_Si": 0.5, "share_of_its_oxygens_on_Hf": 0.36}, "Ta": {"effective_coordination_number": 4.65, "oxygen_bond_angstrom": 1.912, "share_of_its_oxygens_on_Si": 0.3, "share_of_its_oxygens_on_Hf": 0.3}}, "Si_O_Si_bridges": 39, "oxygens_on_one_Si": 18, "O_O_bonds": 0}, "structure_from_the_learned_potentials": {"cell_angstrom": [10.5, 10.5, 30.0], "elements": "O O O O Si O Si O O O O O Si O O Si Si Si O Si Si O O O Si O Si O O Si O O O Si O O O O O Si Si O O Si O O O O O Si Si O O O O O O Si Si O Si O O O Si Si O O Si O O Si O O Hf Hf O O O O O O O O O Hf Hf O Hf O Hf Hf Hf Hf O O Hf O Hf O O O O O O O O Hf Hf O Hf Hf Hf O O O Hf O O O O O O Hf O Hf O O O O O O Hf Hf O O O Hf O O O O Hf Hf O O O O O O O O Ta O O O O O Al Ta O Ta O O O O O Ta Ta Al O Ta Al O O Al Al O Al O", "tags": "101100001101111010111001000011101101111100010001011101000000111001010010112112121122211212111222212212111212222211222221211211111212212111122212111111111111111111111111111111111111", "positions_angstrom": [[4.928, 6.456, 10.171], [8.443, 6.073, 7.616], [6.143, 5.306, 12.244], [4.215, 8.861, 9.369], [9.724, 2.888, 8.097], [2.887, 0.908, 7.802], [4.263, 3.494, 6.77], [10.034, 6.24, 5.606], [0.559, 9.032, 10.049], [8.671, 9.993, 15.245], [4.219, 4.968, 6.103], [10.25, 6.507, 9.926], [3.511, 1.82, 9.032], [4.0, 4.382, 11.726], [10.049, 2.192, 12.145], [7.697, 0.242, 5.627], [8.106, 0.994, 15.443], [8.454, 5.959, 5.983], [5.049, 9.995, 11.669], [2.532, 3.599, 11.335], [4.695, 5.928, 11.655], [3.634, 6.554, 7.964], [2.22, 6.694, 5.8], [1.356, 0.939, 14.441], [1.938, 1.7, 6.715], [7.77, 4.581, 5.393], [6.352, 8.117, 5.887], [4.83, 7.526, 5.742], [7.935, 5.613, 10.251], [5.161, 9.993, 10.066], [7.664, 2.071, 11.793], [3.028, 2.708, 6.014], [8.897, 8.748, 8.673], [9.12, 5.672, 9.095], [8.655, 2.882, 6.91], [9.179, 2.095, 9.419], [1.047, 6.892, 12.22], [2.112, 2.935, 12.711], [1.225, 0.051, 11.898], [8.978, 1.628, 10.971], [7.491, 9.409, 8.27], [9.236, 10.458, 5.184], [0.541, 7.594, 7.701], [10.461, 9.69, 11.448], [6.641, 9.567, 5.155], [3.904, 3.24, 8.362], [10.012, 4.357, 8.732], [6.69, 9.788, 9.606], [6.643, 8.289, 7.47], [3.783, 7.306, 9.369], [7.853, 5.645, 11.906], [7.038, 7.352, 15.585], [7.672, 0.173, 7.261], [9.729, 8.993, 12.763], [0.144, 10.117, 7.468], [0.609, 8.67, 5.3], [5.844, 3.1, 6.599], [0.024, 8.908, 8.549], [0.727, 7.261, 6.1], [7.322, 1.73, 5.075], [1.14, 6.309, 10.747], [2.634, 2.345, 10.291], [2.365, 7.104, 10.05], [1.306, 0.767, 5.543], [0.179, 10.134, 5.838], [2.384, 10.123, 14.864], [0.671, 2.4, 7.516], [8.03, 7.015, 12.721], [3.73, 6.478, 6.367], [7.495, 7.1, 5.341], [4.749, 0.965, 9.556], [7.357, 3.101, 5.981], [10.355, 6.89, 19.338], [6.433, 4.801, 16.756], [7.488, 7.034, 24.497], [1.367, 3.538, 20.808], [8.869, 5.627, 17.51], [8.636, 1.784, 24.925], [5.867, 6.72, 18.812], [8.962, 3.536, 23.112], [5.363, 3.744, 19.239], [10.359, 8.776, 21.208], [3.385, 5.28, 24.922], [0.988, 3.531, 22.919], [0.949, 8.784, 24.878], [1.273, 0.16, 20.875], [9.129, 1.757, 19.55], [8.637, 8.782, 24.925], [6.539, 3.531, 20.823], [6.236, 3.536, 22.912], [6.394, 2.992, 17.515], [3.865, 1.708, 19.376], [1.366, 7.145, 20.798], [7.488, 3.534, 24.498], [3.391, 8.788, 24.921], [6.195, 8.786, 24.866], [4.827, 8.786, 23.392], [7.866, 3.385, 19.048], [10.079, 8.785, 23.403], [3.39, 1.785, 24.921], [7.923, 0.078, 19.266], [3.707, 3.534, 23.104], [8.296, 7.924, 17.965], [3.641, 5.261, 17.363], [2.388, 8.971, 21.114], [3.712, 7.035, 23.112], [2.354, 5.361, 20.833], [4.827, 1.786, 23.391], [7.491, 0.033, 24.498], [0.946, 1.786, 24.88], [10.079, 1.785, 23.404], [2.241, 3.533, 24.502], [6.493, 10.485, 20.746], [10.445, 3.46, 19.318], [8.96, 7.037, 23.107], [6.19, 5.285, 24.869], [2.241, 7.034, 24.502], [6.238, 7.033, 22.91], [0.99, 7.037, 22.918], [5.098, 5.339, 21.218], [3.71, 0.037, 23.105], [7.69, 5.365, 20.724], [4.89, 10.284, 19.532], [2.245, 0.034, 24.503], [4.17, 4.058, 14.845], [6.386, 6.985, 20.793], [7.662, 1.802, 21.015], [10.32, 1.8, 21.264], [5.149, 1.832, 21.111], [0.943, 5.289, 24.87], [2.361, 6.077, 14.57], [8.633, 5.287, 24.921], [4.824, 5.284, 23.394], [3.858, 5.301, 19.337], [6.195, 1.787, 24.865], [5.082, 8.587, 21.257], [10.38, 5.218, 21.281], [9.306, 5.086, 19.53], [7.618, 8.595, 20.744], [8.963, 0.034, 23.112], [0.989, 0.033, 22.922], [6.238, 0.034, 22.912], [9.214, 8.952, 19.44], [10.075, 5.288, 23.397], [3.932, 6.939, 12.59], [1.126, 5.989, 16.895], [1.585, 4.735, 10.729], [2.419, 1.785, 21.101], [4.995, 1.98, 12.848], [9.67, 7.459, 15.308], [9.242, 2.061, 14.717], [2.791, 3.486, 19.287], [10.21, 7.13, 17.048], [4.782, 1.899, 17.618], [10.427, 0.137, 19.356], [3.146, 7.318, 19.483], [1.327, 3.461, 15.704], [9.196, 0.042, 10.884], [0.405, 1.989, 15.613], [8.428, 8.398, 14.03], [0.27, 8.819, 17.754], [5.304, 3.682, 13.439], [2.032, 8.801, 14.072], [2.418, 0.193, 19.05], [3.965, 10.429, 14.416], [8.792, 4.543, 12.534], [6.746, 9.206, 13.574], [2.548, 4.856, 15.877], [7.066, 6.528, 17.188], [8.513, 2.941, 13.159], [0.157, 1.26, 17.136], [5.5, 0.138, 13.417], [2.334, 7.287, 13.318], [2.293, 10.085, 16.437], [6.702, 1.043, 14.625], [3.786, 8.921, 20.005], [1.107, 1.533, 12.738], [7.78, 1.668, 16.885], [1.15, 10.43, 17.713], [6.981, 3.511, 14.086]]}, "structure_after_r2SCAN": {"cell_angstrom": [10.5, 10.5, 30.0], "elements": "O O O O Si O Si O O O O O Si O O Si Si Si O Si Si O O O Si O Si O O Si O O O Si O O O O O Si Si O O Si O O O O O Si Si O O O O O O Si Si O Si O O O Si Si O O Si O O Si O O Hf Hf O O O O O O O O O Hf Hf O Hf O Hf Hf Hf Hf O O Hf O Hf O O O O O O O O Hf Hf O Hf Hf Hf O O O Hf O O O O O O Hf O Hf O O O O O O Hf Hf O O O Hf O O O O Hf Hf O O O O O O O O Ta O O O O O Al Ta O Ta O O O O O Ta Ta Al O Ta Al O O Al Al O Al O", "tags": "101100001101111010111001000011101101111100010001011101000000111001010010112112121122211212111222212212111212222211222221211211111212212111122212111111111111111111111111111111111111", "positions_angstrom": [[4.989, 6.466, 10.121], [8.443, 6.073, 7.616], [6.222, 5.24, 12.159], [4.225, 8.867, 9.323], [9.724, 2.888, 8.097], [2.887, 0.908, 7.802], [4.263, 3.494, 6.77], [10.034, 6.24, 5.606], [0.616, 8.988, 10.019], [8.84, 9.845, 15.17], [4.219, 4.968, 6.103], [10.275, 6.488, 9.918], [3.538, 1.802, 9.01], [4.088, 4.318, 11.596], [10.106, 2.172, 12.072], [7.697, 0.242, 5.627], [8.253, 0.824, 15.35], [8.454, 5.959, 5.983], [5.063, 9.922, 11.634], [2.59, 3.594, 11.244], [4.775, 5.867, 11.576], [3.634, 6.554, 7.964], [2.22, 6.694, 5.8], [1.444, 0.854, 14.26], [1.938, 1.7, 6.715], [7.77, 4.581, 5.393], [6.352, 8.117, 5.887], [4.83, 7.526, 5.742], [7.942, 5.567, 10.184], [5.172, 9.98, 10.033], [7.715, 1.982, 11.781], [3.028, 2.708, 6.014], [8.899, 8.747, 8.681], [9.141, 5.674, 9.066], [8.655, 2.882, 6.91], [9.177, 2.069, 9.392], [1.098, 6.665, 12.219], [2.15, 2.988, 12.642], [1.315, 0.078, 11.761], [9.024, 1.577, 10.928], [7.491, 9.409, 8.27], [9.236, 10.458, 5.184], [0.541, 7.594, 7.701], [10.551, 9.68, 11.394], [6.641, 9.567, 5.155], [3.904, 3.24, 8.362], [10.012, 4.357, 8.732], [6.711, 9.782, 9.615], [6.643, 8.289, 7.47], [3.807, 7.309, 9.355], [7.907, 5.583, 11.822], [7.206, 7.251, 15.325], [7.672, 0.173, 7.261], [9.879, 8.924, 12.688], [0.144, 10.117, 7.468], [0.609, 8.67, 5.3], [5.844, 3.1, 6.599], [0.024, 8.908, 8.549], [0.727, 7.261, 6.1], [7.322, 1.73, 5.075], [1.184, 6.25, 10.694], [2.658, 2.284, 10.278], [2.41, 7.118, 10.084], [1.306, 0.767, 5.543], [0.179, 10.134, 5.838], [2.466, 10.03, 14.641], [0.671, 2.4, 7.516], [8.113, 6.974, 12.569], [3.73, 6.478, 6.367], [7.495, 7.1, 5.341], [4.786, 0.961, 9.53], [7.357, 3.101, 5.981], [10.492, 6.595, 19.083], [6.552, 4.637, 16.445], [7.731, 6.707, 24.174], [1.484, 3.164, 20.486], [9.004, 5.37, 17.199], [8.879, 1.457, 24.602], [6.137, 6.542, 18.512], [9.205, 3.209, 22.789], [5.54, 3.454, 18.94], [10.582, 8.453, 20.926], [3.628, 4.954, 24.599], [1.231, 3.204, 22.596], [1.192, 8.457, 24.554], [1.448, -0.084, 20.569], [9.243, 1.425, 18.799], [8.88, 8.455, 24.602], [6.779, 3.188, 20.493], [6.479, 3.209, 22.589], [6.476, 2.818, 17.193], [4.032, 1.398, 19.085], [1.569, 6.846, 20.482], [7.731, 3.207, 24.175], [3.634, 8.461, 24.598], [6.438, 8.459, 24.543], [5.07, 8.459, 23.069], [8.016, 3.188, 18.69], [10.322, 8.458, 23.08], [3.634, 1.458, 24.598], [8.061, -0.323, 18.872], [3.95, 3.207, 22.781], [8.543, 7.665, 17.65], [3.846, 4.989, 17.154], [2.579, 8.692, 20.728], [3.955, 6.708, 22.789], [2.497, 5.03, 20.563], [5.07, 1.459, 23.068], [7.734, -0.294, 24.175], [1.19, 1.459, 24.557], [10.322, 1.458, 23.081], [2.484, 3.206, 24.179], [6.69, 10.19, 20.39], [10.589, 3.124, 18.937], [9.203, 6.71, 22.784], [6.434, 4.958, 24.546], [2.484, 6.707, 24.179], [6.481, 6.706, 22.587], [1.233, 6.71, 22.595], [5.294, 5.048, 20.898], [3.954, -0.29, 22.782], [7.891, 5.051, 20.44], [5.022, 9.954, 19.219], [2.488, -0.293, 24.18], [4.248, 3.892, 14.683], [6.63, 6.664, 20.501], [7.864, 1.472, 20.508], [10.569, 1.514, 20.93], [5.378, 1.51, 20.789], [1.186, 4.962, 24.547], [2.498, 6.004, 14.546], [8.876, 4.96, 24.598], [5.068, 4.957, 23.071], [4.001, 4.951, 19.142], [6.438, 1.46, 24.542], [5.302, 8.255, 20.951], [10.546, 4.836, 20.953], [9.482, 4.753, 19.204], [7.831, 8.294, 20.498], [9.207, -0.293, 22.789], [1.232, -0.294, 22.599], [6.482, -0.293, 22.589], [9.397, 8.628, 19.212], [10.318, 4.961, 23.074], [4.013, 6.828, 12.552], [1.248, 5.666, 16.824], [1.671, 4.694, 10.549], [2.666, 1.481, 20.847], [5.106, 1.881, 12.75], [9.87, 7.269, 15.065], [9.324, 1.945, 14.634], [2.941, 3.167, 18.991], [10.371, 6.89, 16.803], [4.954, 1.63, 17.315], [10.552, -0.182, 19.077], [3.356, 6.966, 19.202], [1.455, 3.246, 15.592], [9.257, -0.001, 10.852], [0.501, 1.825, 15.469], [8.552, 8.284, 13.911], [0.516, 8.528, 17.504], [5.398, 3.599, 13.304], [2.114, 8.729, 13.831], [2.501, 0.071, 18.726], [4.062, 10.339, 14.298], [8.834, 4.481, 12.461], [6.934, 9.213, 13.431], [2.64, 4.683, 15.762], [7.243, 6.325, 16.898], [8.587, 2.882, 13.105], [0.16, 1.039, 16.97], [5.611, 0.073, 13.34], [2.404, 7.148, 13.246], [2.359, 9.974, 16.204], [6.801, 0.962, 14.659], [4.024, 8.542, 19.729], [1.195, 1.552, 12.597], [8.016, 1.462, 16.854], [1.233, 10.188, 17.493], [7.054, 3.416, 14.019]]}, "run_times": ["melt and quench of 2 cells with the learned potential PET-MAD, 64 runs (180 atoms): 3,320 to 6,117 s each on 4 vCPUs (AMD EPYC, Intel Xeon).", "r²SCAN relaxation, 128 runs (180 atoms): 128 to 906 s each on 16 vCPUs (AMD EPYC, Intel Xeon).", "HSE06 single point, 4 runs (180 atoms): 454 to 671 s each on 16 vCPUs (AMD EPYC)."]}